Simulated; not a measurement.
{"formula": "Sr2Mn3O8", "space_group": "C2/m", "property": "refractive index and optical absorption", "method": {"name": "r²SCAN+U by independent particles, moved to HSE06's gap, without excitons, local fields, phonons or spin–orbit coupling", "program": "dft", "known_error": "We have no test on magnets, and in our tests on 54 other crystals with direct gaps over 1.2 eV, it missed the refractive index measured below the gap by 3% on average."}, "notes": ["In a magnet one shift for all transitions is crude, and those within an ion's own shell, which colour many such crystals, are missing.", "The onsets share the error of HSE06's gap. In our tests on 44 magnetic insulators of 3d metals, HSE06 missed the measured gap, mostly an edge of absorption, by 0.7 eV on average, and was usually too wide.", "The remaining notes are on the crystal's structure and ground state.", "In our tests on oxides, the gap in r²SCAN with a U missed measured ones by 0.5 eV on average, and was about as often too wide as too narrow.", "r²SCAN+U can choose the wrong magnetic order, or give one to a crystal that really has none."], "structure": {"cell": {"a": 11.607, "b": 5.912, "c": 5.023, "beta": 109.32}, "sites": [["Sr", "4i", 0.2769, 0, 0.8282], ["Mn", "2a", 0, 0, 0], ["Mn", "4h", 0, 0.2578, 0.5], ["O", "4i", 0.0915, 0, 0.3971], ["O", "4i", 0.4006, 0, 0.5274], ["O", "8j", 0.0928, 0.2198, 0.8845]], "relaxed_in": "r²SCAN+U (U = 1.7 eV on Mn)", "starting_structure": "a calculated one from the Alexandria database"}, "values": {"refractive_index_at_long_wavelengths": 2.18, "electronic_permittivity": 4.77, "refractive_index_at_589_nm": 2.28, "refractive_index_at_589_nm_by_polarisation": {"nearly perpendicular to the bc plane": 2.14, "at 3° from c": 2.34, "along b": 2.35}, "birefringence_at_long_wavelengths": 0.177, "birefringence_at_589_nm": 0.216, "abbe_number": 16, "onset_of_direct_absorption_at_1_per_μm_eV": 3.61, "onset_above_band_gap_eV": 0.35, "onset_of_direct_absorption_at_10_per_μm_eV": 4.07, "direct_absorption_at_589_nm_per_μm": 0, "efficiency_of_an_ideal_solar_cell_0.5_μm_thick_by_direct_absorption_percent": 1.0}, "ground_state": {"method": "r²SCAN+U", "program": "dft", "energy_above_hull_meV_per_atom": 17, "magnetic_order": "antiferromagnetic"}, "notes_on_the_results": {"notes": ["Every transition is moved up by 1.23 eV, which makes the least direct gap 3.34 eV, as in HSE06. The band gap in HSE06 is 3.26 eV, and without phonons nothing is absorbed between the two.", "The transition across r²SCAN+U's least direct gap is forbidden or nearly so: its Kane energy 2|p|²/m is under 0.01 eV. The first transition at that point whose mean Kane energy is 1 eV or more lies 2.25 eV higher.", "Some polarisation reaches 1 per μm at 3.58 eV, and at 3.71 eV all of them do, a spread of 0.13 eV. The first polarisation lies at 8° from b and the last nearly perpendicular to the bc plane, 80° apart.", "Up to 10 eV, the mean ε₂, smoothed, has peaks of 6.7 at 5.0 eV and 6.0 at 7.1 eV."]}, "run_times": {"this_property": ["HSE06 single point with band energies (26 atoms, 24 k-points, bands at 7 k-points, spin-polarised): 83 s on 16 vCPUs (AMD EPYC).", "r²SCAN+U single point with independent-particle optics, 2 runs (26 atoms, 128 k-points, spin-polarised): 48 s (1 k-point for the optics, 86 empty bands) and 43 min (123 empty bands) on 16 vCPUs (AMD EPYC).", "Together these used 12 vCPU-hours."]}}